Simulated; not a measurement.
{"formula": "VNiPt6", "space_group": "P4/mmm", "property": "magnetic moments under pressure", "method": {"name": "r²SCAN, from cells of slightly less and more volume with the shape and atoms relaxed, at 0 K", "program": "dft", "known_error": "In our tests of r²SCAN on three strongly magnetic metals, the net moment's fall with pressure was within 12% of the measured one in two of them, but three times too small in YFe₂, and in 29 crystals whose d ln m/d ln V was 1 or more, another meta-GGA found no magnetic order in half, and typically differed by a factor of two in the rest."}, "notes": ["The values leave out spin–orbit coupling.", "The remaining notes are on the crystal's structure and ground state.", "r²SCAN can give a metal moments that are too large, or that the real one lacks, and can choose the wrong order."], "structure": {"cell": {"a": 3.875, "c": 7.725}, "sites": [["V", "1a", 0, 0, 0], ["Ni", "1b", 0, 0, 0.5], ["Pt", "1c", 0.5, 0.5, 0], ["Pt", "1d", 0.5, 0.5, 0.5], ["Pt", "4i", 0, 0.5, 0.248]], "relaxed_in": "r²SCAN", "starting_structure": "a calculated one from the Alexandria database"}, "values": {"log_moment_slope_with_log_volume": 2.05, "hydrostatic_bulk_modulus_GPa": 249}, "ground_state": {"method": "r²SCAN", "program": "dft", "energy_above_hull_meV_per_atom": 0, "magnetic_order": "antiferromagnetic"}, "notes_on_the_results": {"notes": ["With 2% less and more volume (steps of 0.02 in ln V), and the shape and atoms relaxed, in the same magnetic order, the pressure changes by +5.25 and −4.71 GPa, which is a bulk modulus of 249 GPa. Each 1% of volume changes a by 0.33% and c by 0.34%.", "The integral of the spin density's size, which is 0.36 μB per atom, changes by −4.16% when squeezed and by +4.06% when stretched, so d ln m/d ln V is 2.05."]}, "run_times": {"this_property": ["r²SCAN relaxation in a fixed cell, 7 runs (16 atoms, 392 k-points, spin-polarised): from 27 s (2 steps) to 1.7 min (3 steps) on 16 vCPUs, summing to 5.5 min."]}}